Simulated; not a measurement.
{"formula": "Ba4RhO6", "space_group": "R-3c", "property": "magnetic ordering temperature, exchange couplings and magnons", "method": {"name": "r²SCAN linear response, with a classical Monte Carlo", "program": "The DFT code and UppASD 6.0.2"}, "notes": ["These values belong to the calculated collinear order, which may well not be the real one, and another order would have others.", "The spins are turned slightly, with all the electrons free to relax, and the energy is mapped on E = −Σ J e·e over pairs of unit vectors, so a positive J favours parallel spins.", "The model leaves out anisotropy, which can hold a collinear order against a small gain.", "The Curie–Weiss temperature is much rougher than an ordering temperature, and can have the wrong sign where couplings compete.", "A coupling's neighbours are the number of such pairs that an atom of its first site has, on average.", "With the same couplings, quantum spins S would have mean-field and Curie–Weiss temperatures (S + 1)/S times as large as these classical ones.", "The remaining notes are on the crystal's structure and ground state.", "r²SCAN can choose the wrong magnetic order, or give one to a crystal that really has none."], "caution": "Some of these results are doubtful; see the notes after them.", "structure": {"cell": {"a": 10.223, "c": 12.652}, "sites": [["Ba", "6a", 0, 0, 0.25], ["Ba", "18e", 0.3691, 0, 0.25], ["Rh", "6b", 0, 0, 0], ["O", "36f", 0.0219, 0.176, 0.4064]], "relaxed_in": "r²SCAN", "starting_structure": "a calculated one from the Alexandria database"}, "values": {"neel_temperature_K": null, "mean_field_temperature_K": null, "curie_weiss_temperature_K": 4.1, "model_keeps_the_order": false, "magnon_bandwidth_meV": null, "mean_spins_with_what_they_induce_μB": {"Rh": 0.98}, "chief_couplings": [{"pair": "Rh–Rh", "distance_Å": 6.27, "neighbours": 4, "spins": "parallel", "J_meV": 0.58}, {"pair": "Rh–Rh", "distance_Å": 6.27, "neighbours": 2, "spins": "opposed", "J_meV": -0.54}, {"pair": "Rh–Rh", "distance_Å": 6.33, "neighbours": 2, "spins": "opposed", "J_meV": -0.16}, {"pair": "Rh–Rh", "distance_Å": 7.25, "neighbours": 4, "spins": "half opposed", "J_meV": 0.08}, {"pair": "Rh–Rh", "distance_Å": 7.25, "neighbours": 2, "spins": "opposed", "J_meV": -0.05}, {"pair": "Rh–Rh", "distance_Å": 10.29, "neighbours": 2, "spins": "opposed", "J_meV": -0.1}, {"pair": "Rh–Rh", "distance_Å": 10.29, "neighbours": 4, "spins": "half opposed", "J_meV": 0.0}]}, "ground_state": {"method": "r²SCAN", "program": "dft", "energy_above_hull_meV_per_atom": 0, "magnetic_order": "antiferromagnetic"}, "notes_on_the_results": {"notes": ["In this calculation it is an insulator, with a gap of 0.24 eV. That is judged on a k-mesh, between whose points so narrow a gap may close.", "All of one atom's couplings add up to: Rh +3.88 meV. In such a sum each counts as positive where it favours this order. The model fades them out between 7 and 14 Å, and each sum is of the faded ones, though the chief couplings are given whole. Pairs that the crystal's symmetry relates have different couplings in this order, which no Heisenberg model on a rigid lattice would give. One cause may be that the order strains the cell, so that the pairs' lengths differ from those listed by up to 0.03 Å. The couplings are therefore averaged for all but the magnons, and then add up to: Rh +0.70 meV. In the model, parallel spins lie 0.17 meV per spin below this order, with the structure held.", "Cooled in UppASD, the model ends in a spiral or canted state, 0.27 meV per spin below this order. That gain is 43.5% of the cooled state's energy. In that state the Rh–Rh pairs at 6.27 Å that are opposed in this order have a mean cosine of +0.81, and the Rh–Rh pairs at 6.33 Å that are opposed in this order have a mean cosine of −0.31.", "In a classical Monte Carlo (UppASD) the cooled state orders at 3.1 K, against 4.7 K in mean field. Since that state isn't the collinear order that was calculated, neither of its temperatures is given as a value. Couplings from small turns may not hold so far from the calculated order, so they suggest only that turning some spins would lower it.", "The response is on a k-mesh of 40 points, with a smearing of 0.05 eV.", "The remaining notes are on the crystal's structure and ground state.", "A distortion to a lower symmetry strains the crystal by up to 0.5% and shifts atoms by up to 0.05 Å, which is averaged out in the structure that is given.", "Without a U, the gap in r²SCAN of a compound with moments on an open d shell can be several times too narrow.", "The ground state leaves out spin–orbit coupling, which is strong on Rh, and can change or remove the moments, and with them the order and any gap."]}, "run_times": {"this_property": ["r²SCAN single point (44 atoms, 24 k-points, spin-polarised, light settings): 18 s on 16 vCPUs (AMD EPYC).", "r²SCAN single point with exchange couplings (44 atoms, 40 k-points, spin-polarised): 4.5 min on 16 vCPUs (Intel Xeon).", "UppASD, classical Heisenberg Monte Carlo temperature scan with the model's ground state and spin waves (4 spins and 116 couplings per cell, supercells of some thousands of spins): 2.0 min on 2 vCPUs (AMD EPYC).", "Together these used 81 vCPU-minutes."]}}